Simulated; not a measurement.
{"material": "GdB₂ on diamond(001)", "family": "contacts to diamond", "design": {"semiconductor": "diamond", "face": "(001)", "contact": "GdB2", "termination": null}, "name": "GdB₂ on diamond(001)", "semiconductor": "diamond", "semiconductor_face": "(001)", "contact": "GdB2", "contact_structure": "relaxed from COD 1510702", "contact_space_group": "P6/mmm", "spin": "none, so any magnetic order is left out", "terminating_element": null, "segregated_element": null, "method": "Periodic cells of alternating semiconductor and contact, each with two interfaces and its own orientation of the contact, which takes the strain. The learned potential PET-MAD chose each cell's endings and arrangement. Our DFT code then relaxed all but the semiconductor's middle in r²SCAN (PAW, 480 eV). A barrier joins r²SCAN's Fermi level to the bulk's HSE06 band edges through the electrostatic potential in that middle, with spin–orbit coupling in the valence edge. It and the interface energy are means of the cell's two interfaces. The interface energy is against the bulk semiconductor and the strained contact, whose strain energy is the learned potential's, at the chemical potentials given, which are in the middle of any range that is left free, and against the pure element for any added atoms. That with no reservoir has each cell at the potentials that favour it least, of those that the two crystals allow. A relaxation has settled once its forces are under 0.12 eV/Å and the next step promises under 0.03 eV, or once they are under 0.35 eV/Å and two steps have gained under 0.03 eV.", "check_against_measurements": {"summary": "This method failed its comparison with measurements on such contacts. Against published hole barriers of 38 contacts on bare or terminated diamond, it was 0.62 eV off (root mean square), and 0.31 eV too high on average. The difference between two contacts or terminations was 0.66 eV off, which ties with the 0.67 eV of predicting none. Compounds and interface energies are unchecked. That comparison came before terminated faces were made to keep their order, and a rerun of most of those cases was no better. The calculated gap is 5.30 eV, against a measured 5.47 (as quoted by Baumann and Nemanich, Journal of Applied Physics 83, 2072, 1998). So these values are this method's, and aren't known to be a real contact's.", "properties": {}}, "known_limit": "Where our DFT code holds a lanthanide's 4f shell in the core, it uses pslibrary's PAW files with an added f projector. That projector was set by agreement with VASP, so a repeat in VASP isn't wholly independent.", "notes": ["the 4f electrons of Gd are held in the core, as for a trivalent atom", "every interface is clean and at 0 K; the search lets the outer 3 to 4 Å of each crystal mix, which for a reactive metal can take up most or all of the contact, as that may be only 11 Å thick", "the search is short and can miss the lowest arrangement, and the barriers have no image lowering or band bending", "the k-mesh is shifted to leave out the zone's centre, so states at a band's very edge aren't sampled; a negative barrier means that the Fermi level lies in the band, and its size is rough", "VASP supplied the band edges' small steps from the k-mesh to the true extrema, and the spin–orbit shift", "the learned potential was given Y in place of Gd"], "electron_barrier_eV": 4.07, "hole_barrier_eV": 1.22, "hse06_band_gap_eV": 5.3, "interface_energy_J_per_m2": 3.04, "interface_energy_with_no_reservoir_J_per_m2": 3.35, "values_are": "means over the cells", "cells_without_a_result": 0, "barrier_standard_error_eV": 0.41, "barrier_standard_error_is": "from these cells' scatter", "chemical_potentials_against_the_elements_eV": {"C": 0.0, "Gd": -0.86, "B": -0.43}, "cells": [{"contact_face": "(10-11)", "contact_strains_percent": [3.2, 1.3], "area_angstrom2": 50.7, "formula": "C145B36Gd18", "electron_barrier_eV": 3.66, "hole_barrier_eV": 1.63, "interface_energy_J_per_m2": 2.94, "rough_electron_barriers_at_the_semiconductors_upper_and_lower_faces_from_the_field_in_its_middle_eV": [3.44, 3.88], "k_mesh": [4, 4, 1], "largest_force_eV_per_angstrom": 0.155, "relaxation_settled": true, "thickest_mixed_layer_angstrom": 0.0, "contact_atoms": 54, "contact_atoms_over_3.6_angstrom_from_the_semiconductors": 34, "structure_from_the_learned_potential": {"lattice_angstrom": [[5.035, 5.035, 0.0], [-5.035, 5.035, 0.0], [-0.777, 1.521, 30.01]], "species": ["B", "B", "B", "Gd", "Gd", "Gd", "B", "B", "B", "B", "B", "B", "Gd", "Gd", "Gd", "B", "B", "B", "C", "C", "C", "C", "C", "C", "C", "C", "C", "C", "C", "C", "C", "C", "C", "C", "C", "C", "C", "C", "C", "C", "C", "C", "C", "C", "C", "C", "C", "C", "C", "C", "C", "C", "C", "C", "C", "C", "C", "C", "C", "C", "C", "C", "C", "C", "C", "C", "C", "C", "C", "C", "C", "C", "C", "C", "C", "C", "C", "C", "C", "C", "C", "C", "C", "C", "C", "C", "C", "C", "C", "C", "C", "C", "C", "C", "C", "C", "C", "C", "C", "C", "C", "C", "C", "C", "C", "C", "C", "C", "C", "C", "C", "C", "C", "C", "C", "C", "C", "C", "C", "C", "C", "C", "C", "C", "C", "C", "C", "C", "C", "C", "C", "C", "C", "C", "C", "C", "C", "C", "C", "C", "C", "C", "C", "C", "C", "C", "C", "C", "C", "C", "C", "C", "C", "C", "C", "C", "C", "C", "C", "C", "C", "C", "C", "B", "B", "B", "B", "Gd", "Gd", "Gd", "B", "B", "B", "B", "B", "Gd", "Gd", "Gd", "B", "B", "B", "B", "B", "B", "Gd", "Gd", "Gd", "B", "B", "B", "B", "B", "B", "Gd", "Gd", "Gd", "B", "B", "B"], "cartesian_positions_angstrom": [[-3.425, 4.209, -12.484], [3.304, 4.228, -12.439], [-0.058, 4.28, -12.385], [1.591, 2.069, -12.076], [-1.709, 2.05, -12.059], [-0.064, 7.031, -11.964], [-0.056, 9.827, -11.694], [-1.783, 4.837, -11.664], [1.662, 4.877, -11.615], [-0.024, 0.927, -10.393], [-1.934, 6.018, -10.347], [1.898, 6.109, -10.227], [-3.381, 3.849, -9.795], [3.184, 3.84, -9.727], [-0.064, 3.816, -9.626], [-3.598, 6.307, -9.466], [3.592, 6.335, -9.457], [-0.794, 6.346, -9.068], [0.912, 6.289, -8.949], [1.227, 5.061, -8.018], [1.189, 7.464, -7.987], [1.322, 2.074, -7.986], [-1.303, 2.078, -7.983], [-1.214, 5.119, -7.969], [3.743, 5.492, -7.963], [-3.732, 5.49, -7.962], [-1.186, 7.416, -7.946], [0.004, 0.102, -7.174], [0.009, 2.417, -7.172], [2.476, 7.478, -7.165], [2.486, 5.093, -7.158], [-2.467, 7.482, -7.153], [-2.472, 5.101, -7.158], [0.014, 5.01, -7.108], [0.003, 7.554, -7.097], [-2.51, 3.764, -6.301], [2.512, 3.767, -6.286], [0.007, 8.842, -6.269], [0.004, 3.732, -6.274], [2.472, 6.288, -6.17], [0.006, 1.252, -6.163], [0.008, 6.285, -6.166], [-2.478, 6.284, -6.162], [1.256, 3.755, -5.359], [-3.76, 3.784, -5.385], [3.778, 3.786, -5.382], [-1.257, 3.762, -5.374], [3.766, 6.294, -5.323], [-3.76, 6.285, -5.313], [1.249, 6.29, -5.303], [-1.244, 6.289, -5.305], [1.268, 2.505, -4.449], [-3.77, 5.019, -4.455], [1.251, 7.565, -4.453], [3.766, 5.029, -4.461], [-1.266, 2.516, -4.457], [-1.252, 5.026, -4.449], [1.257, 5.026, -4.448], [-1.256, 7.557, -4.455], [0.0, 0.0, -3.561], [0.0, 2.518, -3.561], [-2.518, 2.518, -3.561], [-2.518, 5.036, -3.561], [2.518, 2.518, -3.561], [2.518, 5.036, -3.561], [0.0, 5.036, -3.561], [0.0, 7.553, -3.561], [0.0, 1.259, -2.67], [0.0, 3.777, -2.67], [-2.518, 3.777, -2.67], [-2.518, 6.294, -2.67], [2.518, 3.777, -2.67], [2.518, 6.294, -2.67], [0.0, 6.294, -2.67], [0.0, 8.812, -2.67], [-3.777, 3.777, -1.78], [1.259, 1.259, -1.78], [-1.259, 1.259, -1.78], [-1.259, 3.777, -1.78], [-1.259, 6.294, -1.78], [3.777, 3.777, -1.78], [1.259, 3.777, -1.78], [1.259, 6.294, -1.78], [-3.777, 5.036, -0.89], [1.259, 2.518, -0.89], [-1.259, 2.518, -0.89], [-1.259, 5.036, -0.89], [-1.259, 7.553, -0.89], [3.777, 5.036, -0.89], [1.259, 5.036, -0.89], [1.259, 7.553, -0.89], [-2.518, 2.518, 0.0], [-2.518, 5.036, 0.0], [0.0, 0.0, 0.0], [0.0, 2.518, 0.0], [0.0, 5.036, 0.0], [0.0, 7.553, 0.0], [2.518, 2.518, 0.0], [2.518, 5.036, 0.0], [-2.518, 3.777, 0.89], [-2.518, 6.294, 0.89], [0.0, 1.259, 0.89], [0.0, 3.777, 0.89], [0.0, 6.294, 0.89], [0.0, 8.812, 0.89], [2.518, 3.777, 0.89], [2.518, 6.294, 0.89], [-1.259, 1.259, 1.78], [-1.259, 3.777, 1.78], [-3.777, 3.777, 1.78], [1.259, 1.259, 1.78], [1.259, 3.777, 1.78], [1.259, 6.294, 1.78], [-1.259, 6.294, 1.78], [3.777, 3.777, 1.78], [-1.259, 2.518, 2.67], [-1.259, 5.036, 2.67], [-3.777, 5.036, 2.67], [1.259, 2.518, 2.67], [1.259, 5.036, 2.67], [1.259, 7.553, 2.67], [-1.259, 7.553, 2.67], [3.777, 5.036, 2.67], [0.0, 0.0, 3.561], [0.0, 2.518, 3.561], [-2.518, 2.518, 3.561], [-2.518, 5.036, 3.561], [2.518, 2.518, 3.561], [2.518, 5.036, 3.561], [0.0, 5.036, 3.561], [0.0, 7.553, 3.561], [-0.011, 3.775, 4.398], [2.534, 3.776, 4.406], [-0.002, 8.809, 4.421], [-2.531, 3.769, 4.422], [2.516, 6.301, 4.485], [-2.517, 6.29, 4.485], [-0.003, 1.262, 4.496], [-0.002, 6.298, 4.496], [1.268, 3.778, 5.212], [-1.269, 3.776, 5.262], [-1.234, 8.818, 5.282], [1.225, 8.812, 5.294], [3.758, 6.302, 5.412], [1.276, 1.273, 5.398], [1.265, 6.284, 5.4], [-1.272, 6.293, 5.417], [1.268, 4.946, 6.201], [1.266, 2.621, 6.209], [3.791, 4.995, 6.268], [-1.257, 2.604, 6.266], [-1.259, 4.939, 6.268], [-3.795, 4.983, 6.27], [-1.255, 7.624, 6.287], [1.228, 7.591, 6.287], [0.038, 4.605, 7.017], [0.037, 2.933, 7.037], [2.493, 2.974, 7.043], [-2.526, 4.579, 7.061], [2.502, 4.637, 7.062], [-2.531, 2.938, 7.098], [-0.009, 10.045, 7.109], [-0.039, 7.603, 7.168], [0.045, 8.856, 8.178], [0.314, 3.736, 8.414], [2.224, 3.803, 8.462], [-2.546, 3.831, 8.563], [0.915, 6.179, 8.807], [-0.928, 1.254, 8.816], [-2.506, 6.292, 8.849], [-0.965, 4.2, 9.49], [-4.082, 4.211, 9.512], [-4.167, 5.459, 10.754], [-0.862, 5.441, 10.757], [2.516, 5.658, 10.984], [-0.872, 8.267, 11.058], [0.873, 3.229, 11.055], [-2.519, 3.176, 11.213], [0.861, 6.042, 11.549], [-0.862, 1.013, 11.551], [-2.52, 6.081, 11.529], [-2.515, 7.247, 13.015], [0.816, 7.253, 13.048], [-0.812, 2.22, 13.045], [-4.198, 5.013, 13.418], [-0.837, 5.02, 13.417], [2.52, 5.013, 13.446], [-0.838, 7.843, 13.783], [-2.515, 2.814, 13.831], [0.838, 2.814, 13.781], [-0.838, 9.013, 15.33], [-2.514, 3.984, 15.308], [0.841, 3.987, 15.303], [-2.514, 6.811, 15.692], [0.835, 6.809, 15.71], [-0.836, 1.76, 15.691], [-4.203, 4.573, 16.083], [-0.832, 4.599, 16.077], [2.523, 4.577, 16.096]]}, "structure_relaxed_in_r2scan": {"lattice_angstrom": [[5.035, 5.035, 0.0], [-5.035, 5.035, 0.0], [-0.769, 1.503, 30.215]], "species": ["B", "B", "B", "Gd", "Gd", "Gd", "B", "B", "B", "B", "B", "B", "Gd", "Gd", "Gd", "B", "B", "B", "C", "C", "C", "C", "C", "C", "C", "C", "C", "C", "C", "C", "C", "C", "C", "C", "C", "C", "C", "C", "C", "C", "C", "C", "C", "C", "C", "C", "C", "C", "C", "C", "C", "C", "C", "C", "C", "C", "C", "C", "C", "C", "C", "C", "C", "C", "C", "C", "C", "C", "C", "C", "C", "C", "C", "C", "C", "C", "C", "C", "C", "C", "C", "C", "C", "C", "C", "C", "C", "C", "C", "C", "C", "C", "C", "C", "C", "C", "C", "C", "C", "C", "C", "C", "C", "C", "C", "C", "C", "C", "C", "C", "C", "C", "C", "C", "C", "C", "C", "C", "C", "C", "C", "C", "C", "C", "C", "C", "C", "C", "C", "C", "C", "C", "C", "C", "C", "C", "C", "C", "C", "C", "C", "C", "C", "C", "C", "C", "C", "C", "C", "C", "C", "C", "C", "C", "C", "C", "C", "C", "C", "C", "C", "C", "C", "B", "B", "B", "B", "Gd", "Gd", "Gd", "B", "B", "B", "B", "B", "Gd", "Gd", "Gd", "B", "B", "B", "B", "B", "B", "Gd", "Gd", "Gd", "B", "B", "B", "B", "B", "B", "Gd", "Gd", "Gd", "B", "B", "B"], "cartesian_positions_angstrom": [[-3.421, 4.139, -12.526], [3.309, 4.163, -12.456], [-0.07, 4.226, -12.431], [1.597, 2.017, -12.143], [-1.697, 1.982, -12.129], [-0.051, 6.973, -12.02], [-0.069, 9.769, -11.738], [-1.765, 4.789, -11.736], [1.655, 4.773, -11.63], [-0.015, 0.883, -10.411], [-1.926, 5.951, -10.392], [1.914, 6.028, -10.244], [-3.419, 3.813, -9.876], [3.236, 3.762, -9.736], [-0.063, 3.808, -9.639], [-3.598, 6.28, -9.488], [3.602, 6.28, -9.486], [-0.763, 6.332, -9.203], [0.918, 6.312, -9.015], [1.225, 5.093, -8.011], [1.19, 7.448, -7.981], [1.3, 2.076, -8.004], [-1.31, 2.081, -8.004], [-1.203, 5.434, -7.876], [3.741, 5.5, -7.979], [-3.74, 5.49, -7.979], [-1.201, 7.119, -7.883], [0.001, 0.1, -7.187], [-0.005, 2.431, -7.186], [2.475, 7.484, -7.17], [2.487, 5.105, -7.169], [-2.499, 7.455, -7.148], [-2.5, 5.125, -7.142], [0.026, 5.08, -7.076], [0.014, 7.5, -7.08], [-2.517, 3.781, -6.318], [2.531, 3.769, -6.318], [-0.013, 8.831, -6.3], [-0.01, 3.759, -6.291], [2.476, 6.296, -6.178], [-0.005, 1.263, -6.18], [0.038, 6.293, -6.12], [-2.512, 6.294, -6.14], [1.264, 3.76, -5.389], [-3.778, 3.787, -5.388], [3.776, 3.787, -5.383], [-1.267, 3.764, -5.384], [3.763, 6.295, -5.324], [-3.78, 6.295, -5.305], [1.265, 6.291, -5.281], [-1.25, 6.29, -5.288], [1.261, 2.521, -4.45], [-3.778, 5.03, -4.452], [1.261, 7.562, -4.446], [3.771, 5.032, -4.456], [-1.265, 2.521, -4.456], [-1.257, 5.022, -4.447], [1.264, 5.019, -4.446], [-1.256, 7.562, -4.448], [0.0, 0.0, -3.561], [0.0, 2.518, -3.561], [-2.518, 2.518, -3.561], [-2.518, 5.036, -3.561], [2.518, 2.518, -3.561], [2.518, 5.036, -3.561], [0.0, 5.036, -3.561], [0.0, 7.553, -3.561], [0.0, 1.259, -2.67], [0.0, 3.777, -2.67], [-2.518, 3.777, -2.67], [-2.518, 6.294, -2.67], [2.518, 3.777, -2.67], [2.518, 6.294, -2.67], [0.0, 6.294, -2.67], [0.0, 8.812, -2.67], [-3.777, 3.777, -1.78], [1.259, 1.259, -1.78], [-1.259, 1.259, -1.78], [-1.259, 3.777, -1.78], [-1.259, 6.294, -1.78], [3.777, 3.777, -1.78], [1.259, 3.777, -1.78], [1.259, 6.294, -1.78], [-3.777, 5.036, -0.89], [1.259, 2.518, -0.89], [-1.259, 2.518, -0.89], [-1.259, 5.036, -0.89], [-1.259, 7.553, -0.89], [3.777, 5.036, -0.89], [1.259, 5.036, -0.89], [1.259, 7.553, -0.89], [-2.518, 2.518, 0.0], [-2.518, 5.036, 0.0], [0.0, 0.0, 0.0], [0.0, 2.518, 0.0], [0.0, 5.036, 0.0], [0.0, 7.553, 0.0], [2.518, 2.518, 0.0], [2.518, 5.036, 0.0], [-2.518, 3.777, 0.89], [-2.518, 6.294, 0.89], [0.0, 1.259, 0.89], [0.0, 3.777, 0.89], [0.0, 6.294, 0.89], [0.0, 8.812, 0.89], [2.518, 3.777, 0.89], [2.518, 6.294, 0.89], [-1.259, 1.259, 1.78], [-1.259, 3.777, 1.78], [-3.777, 3.777, 1.78], [1.259, 1.259, 1.78], [1.259, 3.777, 1.78], [1.259, 6.294, 1.78], [-1.259, 6.294, 1.78], [3.777, 3.777, 1.78], [-1.259, 2.518, 2.67], [-1.259, 5.036, 2.67], [-3.777, 5.036, 2.67], [1.259, 2.518, 2.67], [1.259, 5.036, 2.67], [1.259, 7.553, 2.67], [-1.259, 7.553, 2.67], [3.777, 5.036, 2.67], [0.0, 0.0, 3.561], [0.0, 2.518, 3.561], [-2.518, 2.518, 3.561], [-2.518, 5.036, 3.561], [2.518, 2.518, 3.561], [2.518, 5.036, 3.561], [0.0, 5.036, 3.561], [0.0, 7.553, 3.561], [-0.002, 3.776, 4.404], [2.518, 3.773, 4.386], [0.002, 8.811, 4.405], [-2.518, 3.776, 4.421], [2.52, 6.304, 4.501], [-2.521, 6.288, 4.506], [0.004, 1.261, 4.505], [-0.003, 6.297, 4.505], [1.264, 3.776, 5.226], [-1.256, 3.775, 5.275], [-1.264, 8.811, 5.228], [1.256, 8.81, 5.276], [3.78, 6.301, 5.428], [1.262, 1.256, 5.44], [1.26, 6.3, 5.423], [-1.266, 6.291, 5.438], [1.267, 4.95, 6.204], [1.27, 2.616, 6.231], [3.766, 4.95, 6.206], [-1.25, 2.61, 6.289], [-1.25, 4.941, 6.288], [-3.787, 4.941, 6.288], [-1.27, 7.649, 6.236], [1.251, 7.642, 6.288], [0.056, 4.612, 7.045], [0.048, 2.952, 7.067], [2.516, 2.978, 7.031], [-2.518, 4.574, 7.106], [2.514, 4.632, 7.013], [-2.516, 2.95, 7.135], [-0.056, 9.656, 7.047], [-0.043, 7.978, 7.069], [-0.278, 8.805, 8.45], [0.32, 3.77, 8.457], [2.482, 3.861, 8.43], [-2.512, 3.83, 8.626], [0.9, 6.27, 8.911], [-0.893, 1.226, 8.916], [-2.511, 6.302, 8.92], [-0.935, 4.201, 9.543], [-4.082, 4.2, 9.547], [-4.174, 5.491, 10.831], [-0.85, 5.496, 10.825], [2.521, 5.746, 10.994], [-0.874, 8.275, 11.142], [0.884, 3.245, 11.133], [-2.512, 3.27, 11.292], [0.86, 6.098, 11.646], [-0.841, 1.063, 11.64], [-2.514, 6.085, 11.6], [-2.515, 7.242, 13.119], [0.81, 7.222, 13.161], [-0.792, 2.184, 13.151], [-4.196, 4.987, 13.517], [-0.821, 4.993, 13.52], [2.528, 4.979, 13.532], [-0.843, 7.808, 13.886], [-2.511, 2.787, 13.929], [0.855, 2.784, 13.867], [-0.838, 8.982, 15.47], [-2.515, 3.946, 15.426], [0.852, 3.957, 15.438], [-2.508, 6.752, 15.811], [0.837, 6.756, 15.841], [-0.825, 1.715, 15.816], [-4.197, 4.523, 16.197], [-0.824, 4.556, 16.186], [2.541, 4.538, 16.219]]}}, {"contact_face": "(10-10)", "contact_strains_percent": [2.5, -5.3], "area_angstrom2": 50.7, "formula": "C160B33Gd21", "electron_barrier_eV": 4.49, "hole_barrier_eV": 0.81, "interface_energy_J_per_m2": 3.15, "k_mesh": [6, 4, 1], "largest_force_eV_per_angstrom": 0.209, "relaxation_settled": true, "thickest_mixed_layer_angstrom": 0.0, "contact_atoms": 54, "contact_atoms_over_3.6_angstrom_from_the_semiconductors": 43, "structure_from_the_learned_potential": {"lattice_angstrom": [[-5.035, 0.0, 0.0], [-2.518, -10.071, 0.0], [1.849, 0.218, 32.804]], "species": ["B", "B", "B", "B", "B", "B", "B", "B", "Gd", "Gd", "Gd", "Gd", "B", "C", "C", "C", "C", "C", "C", "C", "C", "C", "C", "C", "C", "C", "C", "C", "C", "C", "C", "C", "C", "C", "C", "C", "C", "C", "C", "C", "C", "C", "C", "C", "C", "C", "C", "C", "C", "C", "C", "C", "C", "C", "C", "C", "C", "C", "C", "C", "C", "C", "C", "C", "C", "C", "C", "C", "C", "C", "C", "C", "C", "C", "C", "C", "C", "C", "C", "C", "C", "C", "C", "C", "C", "C", "C", "C", "C", "C", "C", "C", "C", "C", "C", "C", "C", "C", "C", "C", "C", "C", "C", "C", "C", "C", "C", "C", "C", "C", "C", "C", "C", "C", "C", "C", "C", "C", "C", "C", "C", "C", "C", "C", "C", "C", "C", "C", "C", "C", "C", "C", "C", "C", "C", "C", "C", "C", "C", "C", "C", "C", "C", "C", "C", "C", "C", "C", "C", "C", "C", "C", "C", "C", "C", "C", "C", "C", "C", "C", "C", "C", "C", "C", "C", "C", "C", "C", "C", "C", "C", "C", "C", "Gd", "Gd", "Gd", "Gd", "Gd", "B", "B", "B", "B", "B", "B", "B", "B", "Gd", "Gd", "Gd", "Gd", "B", "B", "B", "B", "B", "B", "B", "B", "Gd", "Gd", "Gd", "Gd", "B", "B", "B", "B", "B", "B", "B", "B", "Gd", "Gd", "Gd", "Gd"], "cartesian_positions_angstrom": [[-2.197, -7.524, -12.023], [-2.835, -0.01, -12.017], [-0.988, -2.56, -11.93], [-4.046, -4.988, -11.927], [-1.9, -1.245, -11.302], [-3.125, -6.29, -11.303], [-5.03, -3.77, -11.251], [-6.289, -8.801, -11.05], [-3.771, -8.804, -10.192], [-2.515, -3.772, -9.892], [-4.889, -1.429, -9.533], [-5.176, -6.114, -9.531], [-6.29, -8.8, -9.358], [-3.799, -7.934, -7.967], [-6.276, -9.643, -7.967], [-6.325, -7.961, -7.965], [-3.757, -9.683, -7.966], [-1.248, -2.935, -7.946], [-3.787, -4.604, -7.943], [-1.258, -4.584, -7.948], [-3.767, -2.958, -7.953], [-5.016, -9.986, -7.158], [-2.549, -7.624, -7.152], [-2.522, -9.981, -7.14], [-5.024, -2.614, -7.135], [-5.033, -7.642, -7.134], [-2.518, -4.933, -7.131], [-2.515, -2.611, -7.133], [-5.038, -4.932, -7.132], [-2.517, -1.268, -6.325], [-2.521, -6.282, -6.319], [-5.037, -6.287, -6.305], [-5.024, -1.254, -6.307], [-2.523, -8.802, -6.146], [-5.036, -8.818, -6.142], [-5.037, -3.773, -6.129], [-2.515, -3.769, -6.129], [-3.78, -6.288, -5.384], [-3.77, -1.261, -5.392], [-1.256, -1.261, -5.381], [-6.3, -6.294, -5.388], [-3.779, -8.81, -5.289], [-6.298, -8.815, -5.298], [-1.26, -3.768, -5.288], [-3.773, -3.787, -5.287], [-3.776, -7.542, -4.454], [-3.781, -0.009, -4.455], [-1.253, -0.005, -4.447], [-6.299, -7.544, -4.444], [-3.784, -5.053, -4.442], [-1.266, -2.506, -4.441], [-6.295, -5.038, -4.446], [-3.77, -2.514, -4.456], [-5.036, -10.071, -3.561], [-5.036, -7.553, -3.561], [-5.036, -5.036, -3.561], [-2.518, -10.071, -3.561], [-2.518, -7.553, -3.561], [-2.518, -5.036, -3.561], [-2.518, -2.518, -3.561], [-5.036, -2.518, -3.561], [-5.036, -8.812, -2.67], [-5.036, -6.294, -2.67], [-5.036, -3.777, -2.67], [-2.518, -8.812, -2.67], [-2.518, -6.294, -2.67], [-2.518, -3.777, -2.67], [-2.518, -1.259, -2.67], [-5.036, -1.259, -2.67], [-1.259, -1.259, -1.78], [-3.777, -8.812, -1.78], [-3.777, -6.294, -1.78], [-3.777, -1.259, -1.78], [-6.294, -8.812, -1.78], [-6.294, -6.294, -1.78], [-1.259, -3.777, -1.78], [-3.777, -3.777, -1.78], [-3.777, -10.071, -0.89], [-3.777, -7.553, -0.89], [-3.777, -5.036, -0.89], [-3.777, 0.0, -0.89], [-6.294, -7.553, -0.89], [-6.294, -5.036, -0.89], [-1.259, -2.518, -0.89], [-3.777, -2.518, -0.89], [-5.036, -2.518, 0.0], [-2.518, -10.071, 0.0], [-2.518, -7.553, 0.0], [-2.518, -2.518, 0.0], [-5.036, -10.071, 0.0], [-5.036, -7.553, 0.0], [-5.036, -5.036, 0.0], [-2.518, -5.036, 0.0], [-5.036, -1.259, 0.89], [-2.518, -8.812, 0.89], [-2.518, -6.294, 0.89], [-2.518, -1.259, 0.89], [-5.036, -8.812, 0.89], [-5.036, -6.294, 0.89], [-5.036, -3.777, 0.89], [-2.518, -3.777, 0.89], [-3.777, -3.777, 1.78], [-3.777, -1.259, 1.78], [-6.294, -8.812, 1.78], [-1.259, -3.777, 1.78], [-1.259, -1.259, 1.78], [-3.777, -8.812, 1.78], [-3.777, -6.294, 1.78], [-6.294, -6.294, 1.78], [-3.777, -2.518, 2.67], [-6.294, -10.071, 2.67], [-6.294, -7.553, 2.67], [-1.259, -2.518, 2.67], [-3.777, -10.071, 2.67], [-3.777, -7.553, 2.67], [-3.777, -5.036, 2.67], [-1.259, -5.036, 2.67], [-2.518, -5.036, 3.561], [-2.518, -2.518, 3.561], [-5.036, -10.071, 3.561], [-5.036, -5.036, 3.561], [-5.036, -2.518, 3.561], [-2.518, -10.071, 3.561], [-2.518, -7.553, 3.561], [-5.036, -7.553, 3.561], [-5.036, -3.759, 4.445], [-2.524, -3.759, 4.451], [-2.516, -6.31, 4.446], [-5.03, -6.309, 4.446], [-2.521, -8.804, 4.461], [-5.033, -8.803, 4.455], [-5.033, -1.271, 4.46], [-2.52, -1.274, 4.458], [-6.291, -6.313, 5.327], [-1.263, -3.762, 5.324], [-3.781, -3.76, 5.331], [-3.772, -6.311, 5.322], [-3.778, -1.276, 5.342], [-6.292, -8.806, 5.352], [-3.777, -8.801, 5.35], [-1.258, -1.267, 5.349], [-1.263, -5.036, 6.155], [-3.775, -5.032, 6.155], [-3.772, -0.008, 6.203], [-3.772, -10.072, 6.208], [-1.258, -2.523, 6.279], [-6.29, -7.555, 6.283], [-3.775, -2.52, 6.289], [-3.773, -7.548, 6.279], [-5.038, -5.035, 6.985], [-2.524, -5.034, 6.995], [-2.509, -0.01, 7.059], [-7.547, -10.064, 7.063], [-5.034, -2.512, 7.198], [-2.519, -2.524, 7.222], [-5.028, -7.557, 7.19], [-2.513, -7.551, 7.218], [-5.042, -6.192, 7.984], [-2.519, -6.192, 7.994], [-5.037, -3.878, 7.993], [-2.523, -3.879, 8.001], [-5.024, -8.914, 8.041], [-5.033, -1.165, 8.066], [-2.514, -8.897, 8.062], [-2.515, -1.175, 8.078], [-3.793, -5.87, 8.803], [-6.292, -5.86, 8.806], [-3.794, -4.212, 8.807], [-1.254, -4.214, 8.815], [-6.261, -9.206, 8.89], [-3.784, -9.223, 8.898], [-1.244, -0.851, 8.912], [-3.784, -0.859, 8.912], [-5.06, -7.313, 10.356], [-5.01, -2.742, 10.428], [-2.542, -5.05, 10.676], [-2.484, -9.072, 10.975], [-2.508, -0.912, 11.1], [-3.053, -3.364, 12.393], [-5.054, -1.019, 12.431], [-4.566, -8.714, 12.446], [-6.266, -6.15, 12.448], [-4.038, -2.213, 13.18], [-5.46, -7.417, 13.211], [-2.178, -4.792, 13.208], [-3.569, -9.902, 13.244], [-4.69, -4.755, 13.91], [-2.96, -7.341, 13.986], [-1.537, -2.282, 14.113], [-6.076, -9.852, 14.162], [-2.208, -4.807, 15.059], [-4.095, -2.279, 15.127], [-3.536, -9.862, 15.137], [-5.426, -7.357, 15.103], [-6.326, -6.079, 15.978], [-3.171, -3.544, 15.987], [-5.079, -1.035, 16.043], [-4.458, -8.593, 16.034], [-3.816, -6.066, 16.922], [-5.69, -3.565, 16.958], [-2.56, -1.042, 16.993], [-6.978, -8.577, 16.985], [-6.329, -6.06, 17.928], [-3.18, -3.56, 17.929], [-5.077, -1.046, 17.956], [-4.448, -8.585, 17.946], [-5.384, -7.324, 18.848], [-2.224, -4.801, 18.792], [-4.146, -2.312, 18.812], [-3.503, -9.847, 18.863], [-2.89, -7.303, 19.839], [-4.726, -4.823, 19.875], [-1.641, -2.285, 19.886], [-5.998, -9.862, 19.848]]}, "structure_relaxed_in_r2scan": {"lattice_angstrom": [[-5.035, 0.0, 0.0], [-2.518, -10.071, 0.0], [1.852, 0.174, 32.955]], "species": ["B", "B", "B", "B", "B", "B", "B", "B", "Gd", "Gd", "Gd", "Gd", "B", "C", "C", "C", "C", "C", "C", "C", "C", "C", "C", "C", "C", "C", "C", "C", "C", "C", "C", "C", "C", "C", "C", "C", "C", "C", "C", "C", "C", "C", "C", "C", "C", "C", "C", "C", "C", "C", "C", "C", "C", "C", "C", "C", "C", "C", "C", "C", "C", "C", "C", "C", "C", "C", "C", "C", "C", "C", "C", "C", "C", "C", "C", "C", "C", "C", "C", "C", "C", "C", "C", "C", "C", "C", "C", "C", "C", "C", "C", "C", "C", "C", "C", "C", "C", "C", "C", "C", "C", "C", "C", "C", "C", "C", "C", "C", "C", "C", "C", "C", "C", "C", "C", "C", "C", "C", "C", "C", "C", "C", "C", "C", "C", "C", "C", "C", "C", "C", "C", "C", "C", "C", "C", "C", "C", "C", "C", "C", "C", "C", "C", "C", "C", "C", "C", "C", "C", "C", "C", "C", "C", "C", "C", "C", "C", "C", "C", "C", "C", "C", "C", "C", "C", "C", "C", "C", "C", "C", "C", "C", "C", "Gd", "Gd", "Gd", "Gd", "Gd", "B", "B", "B", "B", "B", "B", "B", "B", "Gd", "Gd", "Gd", "Gd", "B", "B", "B", "B", "B", "B", "B", "B", "Gd", "Gd", "Gd", "Gd", "B", "B", "B", "B", "B", "B", "B", "B", "Gd", "Gd", "Gd", "Gd"], "cartesian_positions_angstrom": [[-2.192, -7.524, -12.058], [-2.844, -0.026, -12.046], [-0.95, -2.532, -11.944], [-4.091, -5.026, -11.934], [-1.892, -1.247, -11.362], [-3.142, -6.306, -11.368], [-5.038, -3.781, -11.33], [-6.292, -8.811, -11.093], [-3.774, -8.808, -10.26], [-2.518, -3.778, -9.858], [-4.882, -1.369, -9.487], [-5.194, -6.186, -9.488], [-6.294, -8.814, -9.372], [-3.808, -7.954, -7.972], [-6.268, -9.641, -7.963], [-6.324, -7.989, -7.963], [-3.752, -9.67, -7.971], [-1.248, -2.929, -7.961], [-3.787, -4.627, -7.96], [-1.263, -4.602, -7.949], [-3.774, -2.955, -7.95], [-5.007, -9.988, -7.154], [-2.55, -7.639, -7.157], [-2.515, -9.981, -7.133], [-5.031, -2.615, -7.126], [-5.044, -7.648, -7.132], [-2.525, -4.952, -7.137], [-2.511, -2.604, -7.138], [-5.039, -4.941, -7.126], [-2.514, -1.263, -6.326], [-2.521, -6.294, -6.328], [-5.047, -6.296, -6.308], [-5.03, -1.261, -6.306], [-2.52, -8.807, -6.146], [-5.034, -8.82, -6.146], [-5.037, -3.777, -6.129], [-2.518, -3.778, -6.143], [-3.778, -6.295, -5.393], [-3.771, -1.26, -5.391], [-1.261, -1.256, -5.389], [-6.303, -6.293, -5.389], [-3.778, -8.812, -5.294], [-6.295, -8.814, -5.298], [-1.261, -3.775, -5.292], [-3.775, -3.78, -5.292], [-3.776, -7.544, -4.45], [-3.776, -0.01, -4.45], [-1.259, -0.007, -4.449], [-6.295, -7.545, -4.452], [-3.777, -5.046, -4.448], [-1.259, -2.509, -4.449], [-6.297, -5.041, -4.449], [-3.776, -2.513, -4.449], [-5.036, -10.071, -3.561], [-5.036, -7.553, -3.561], [-5.036, -5.036, -3.561], [-2.518, -10.071, -3.561], [-2.518, -7.553, -3.561], [-2.518, -5.036, -3.561], [-2.518, -2.518, -3.561], [-5.036, -2.518, -3.561], [-5.036, -8.812, -2.67], [-5.036, -6.294, -2.67], [-5.036, -3.777, -2.67], [-2.518, -8.812, -2.67], [-2.518, -6.294, -2.67], [-2.518, -3.777, -2.67], [-2.518, -1.259, -2.67], [-5.036, -1.259, -2.67], [-1.259, -1.259, -1.78], [-3.777, -8.812, -1.78], [-3.777, -6.294, -1.78], [-3.777, -1.259, -1.78], [-6.294, -8.812, -1.78], [-6.294, -6.294, -1.78], [-1.259, -3.777, -1.78], [-3.777, -3.777, -1.78], [-3.777, -10.071, -0.89], [-3.777, -7.553, -0.89], [-3.777, -5.036, -0.89], [-3.777, 0.0, -0.89], [-6.294, -7.553, -0.89], [-6.294, -5.036, -0.89], [-1.259, -2.518, -0.89], [-3.777, -2.518, -0.89], [-5.036, -2.518, 0.0], [-2.518, -10.071, 0.0], [-2.518, -7.553, 0.0], [-2.518, -2.518, 0.0], [-5.036, -10.071, 0.0], [-5.036, -7.553, 0.0], [-5.036, -5.036, 0.0], [-2.518, -5.036, 0.0], [-5.036, -1.259, 0.89], [-2.518, -8.812, 0.89], [-2.518, -6.294, 0.89], [-2.518, -1.259, 0.89], [-5.036, -8.812, 0.89], [-5.036, -6.294, 0.89], [-5.036, -3.777, 0.89], [-2.518, -3.777, 0.89], [-3.777, -3.777, 1.78], [-3.777, -1.259, 1.78], [-6.294, -8.812, 1.78], [-1.259, -3.777, 1.78], [-1.259, -1.259, 1.78], [-3.777, -8.812, 1.78], [-3.777, -6.294, 1.78], [-6.294, -6.294, 1.78], [-3.777, -2.518, 2.67], [-6.294, -10.071, 2.67], [-6.294, -7.553, 2.67], [-1.259, -2.518, 2.67], [-3.777, -10.071, 2.67], [-3.777, -7.553, 2.67], [-3.777, -5.036, 2.67], [-1.259, -5.036, 2.67], [-2.518, -5.036, 3.561], [-2.518, -2.518, 3.561], [-5.036, -10.071, 3.561], [-5.036, -5.036, 3.561], [-5.036, -2.518, 3.561], [-2.518, -10.071, 3.561], [-2.518, -7.553, 3.561], [-5.036, -7.553, 3.561], [-5.032, -3.759, 4.449], [-2.518, -3.759, 4.449], [-2.516, -6.309, 4.448], [-5.032, -6.31, 4.446], [-2.517, -8.802, 4.453], [-5.034, -8.802, 4.453], [-5.034, -1.272, 4.454], [-2.516, -1.269, 4.455], [-6.291, -6.309, 5.333], [-1.258, -3.756, 5.336], [-3.775, -3.754, 5.341], [-3.775, -6.312, 5.335], [-3.776, -1.272, 5.346], [-6.294, -8.808, 5.344], [-3.774, -8.802, 5.344], [-1.256, -1.271, 5.348], [-1.262, -5.033, 6.161], [-3.773, -5.033, 6.162], [-3.774, -0.006, 6.195], [-3.773, -10.072, 6.194], [-1.263, -2.511, 6.295], [-6.296, -7.559, 6.276], [-3.772, -2.509, 6.297], [-3.774, -7.558, 6.281], [-5.037, -5.036, 6.997], [-2.518, -5.034, 7.014], [-2.514, -0.007, 7.046], [-7.548, -10.07, 7.055], [-5.036, -2.512, 7.211], [-2.517, -2.51, 7.236], [-5.035, -7.555, 7.189], [-2.516, -7.556, 7.212], [-5.036, -6.2, 7.99], [-2.52, -6.21, 8.003], [-5.038, -3.877, 8.0], [-2.519, -3.866, 8.014], [-5.028, -8.903, 8.018], [-5.031, -1.159, 8.056], [-2.512, -8.892, 8.053], [-2.518, -1.16, 8.076], [-3.784, -5.874, 8.814], [-6.295, -5.868, 8.808], [-3.786, -4.211, 8.816], [-1.258, -4.21, 8.826], [-6.256, -9.194, 8.866], [-3.797, -9.213, 8.869], [-1.243, -0.838, 8.913], [-3.784, -0.846, 8.916], [-5.059, -7.344, 10.367], [-5.013, -2.75, 10.412], [-2.529, -5.044, 10.7], [-2.504, -9.234, 10.887], [-2.519, -1.012, 11.164], [-3.076, -3.444, 12.512], [-5.043, -1.067, 12.54], [-4.537, -8.748, 12.544], [-6.317, -6.167, 12.584], [-4.057, -2.27, 13.278], [-5.428, -7.442, 13.211], [-2.205, -4.846, 13.3], [-3.541, -9.941, 13.334], [-4.704, -4.812, 14.03], [-2.929, -7.412, 14.083], [-1.549, -2.343, 14.205], [-6.055, -9.899, 14.249], [-2.229, -4.872, 15.176], [-4.109, -2.342, 15.243], [-3.518, -9.9, 15.231], [-5.394, -7.378, 15.232], [-6.33, -6.126, 16.065], [-3.173, -3.598, 16.087], [-5.076, -1.092, 16.123], [-4.444, -8.64, 16.089], [-3.813, -6.127, 17.021], [-5.692, -3.608, 17.061], [-2.556, -1.078, 17.066], [-6.963, -8.637, 17.077], [-6.323, -6.125, 18.028], [-3.182, -3.605, 18.038], [-5.084, -1.084, 18.057], [-4.441, -8.634, 18.055], [-5.376, -7.374, 18.927], [-2.254, -4.873, 18.848], [-4.117, -2.339, 18.873], [-3.506, -9.9, 18.93], [-2.897, -7.358, 19.946], [-4.754, -4.871, 19.958], [-1.613, -2.34, 19.969], [-5.989, -9.916, 19.959]]}}], "notes_on_the_results": {"notes": ["the search could add or remove atoms at the chemical potentials given, as if from a reservoir, and the interface energy includes what that gained; had the two crystals been their only source, with pure elements left over, the same cells would give 3.35 J/m², or less if those elements reacted in turn"]}, "run_times": ["structure search with the learned potential PET-MAD, 2 runs (199 to 214 atoms): 949 to 1,322 s each on 16 vCPUs (AMD EPYC).", "r²SCAN relaxation in our DFT code, 2 runs (199 to 214 atoms): 647 to 1,559 s each on 16 vCPUs (AMD EPYC).", "r²SCAN single point in our DFT code, 2 runs (199 to 214 atoms): 349 to 969 s each on 16 vCPUs (AMD EPYC, Intel Xeon)."]}